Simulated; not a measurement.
{"formula": "ErHBrCl", "space_group": "P-3m1", "property": "band gap", "method": {"name": "HSE06, without phonons or spin–orbit coupling", "program": "our DFT code"}, "notes": ["Real 4f levels can lie within the gap, and absorb light below it.", "The remaining notes are on the crystal's structure and ground state.", "Er is calculated as trivalent, with its 4f electrons held in the core, so their moment and levels are left out. Its PAW file is pslibrary's, regenerated with an added f projector that was set by agreement with VASP."], "structure": {"cell": {"a": 3.714, "c": 13.439}, "sites": [["Er", "2c", 0, 0, 0.238], ["H", "2d", "1/3", "2/3", 0.2395], ["Br", "2d", "1/3", "2/3", 0.6193], ["Cl", "2d", "1/3", "2/3", 0.8896]], "relaxed_in": "r²SCAN+rVV10", "starting_structure": "a calculated one from the Open Quantum Materials Database"}, "values": {"band_gap_eV": 5.02, "gap_type": "direct", "valence_top_at": "Γ", "conduction_bottom_at": "Γ", "least_direct_gap_eV": 5.02}, "ground_state": {"method": "r²SCAN+rVV10", "program": "our DFT code", "energy_above_hull_meV_per_atom": 2, "band_gap_eV": 4.43, "magnetic_order_without_4f_moments": "none"}, "notes_on_the_results": {"on_the_method": {"known_error": "In our tests on ten ionic halides to which it gave 4 to 6 eV, HSE06 was 1.1 to 2.6 eV narrower than the measured band gap."}}, "run_times": {"this_property": ["Our DFT code, HSE06 single point with band energies (8 atoms, 36 k-points, bands at 2 k-points): 19 s on 16 vCPUs (Intel Xeon)."]}}